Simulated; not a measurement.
{"reaction": "AlMe2(NHMe) → AlHMe2 + HN=CH2", "what": "β-Hydride elimination from NHMe in dimethyl(methylamido)aluminium, in the gas", "ligands": {"Me": "methyl", "NHMe": "methylamido"}, "about": "Each species is calculated as one uncharged molecule in vacuum, in its lowest form found, whatever its form in a real solid, liquid or vapour. Molecules are chosen to fill series, and some have never been made.", "series": ["β-Hydride elimination from NHMe in MMe2(NHMe), in the gas", "β-Hydride elimination from X in AlMe2X, in the gas", "β-Hydride elimination from NHMe in Al(NHMe)Z2, in the gas"], "method": {"program": "The DFT code, in Gaussian basis sets, with all electrons and scalar relativity (X2C).", "structures": "Shapes, conformers and spins were searched with the learned potential OrbMol-v2. The lowest few of each spin were then relaxed in PBE0-D3(BJ), which also gave the harmonic vibrations. That used x2c-TZVPPall on C and H, and the energies' basis on other atoms.", "energies": "Single points on those structures, each with a search for lower electronic states, in x2c-TZVPPall (quadruple zeta from K on) with added diffuse functions, and with no counterpoise correction. Open shells are unrestricted, and so is a singlet where that lowers it. Each species has the spin that is lowest in ωB97M-V, which is the main method. ωB97M(2) is a double hybrid.", "CCSD(T)": "On restricted Hartree–Fock orbitals, in x2c-TZVPPall, plus MP2's change on going to x2c-QZVPPall with added diffuse functions. Hf to Hg instead have cc-pwCVTZ-PP and cc-pwCVQZ-PP, with core potentials. The valence is correlated, with any shells just under it, and the rest is frozen. It isn't extrapolated to a complete basis.", "thermal_terms": "An ideal gas at 1 bar, of rigid rotors with PBE0-D3(BJ)'s unscaled harmonic vibrations. The entropy of modes under about 100 cm⁻¹ is damped by Grimme's formula. Only one conformer counts, so entropies and free energies of floppy molecules are rough. All the methods share these terms, and the spin–orbit shift.", "charges_and_bond_orders": "Intrinsic charges and spin populations come from the DFT code's own form of intrinsic atomic orbitals, and bond orders are Wiberg–Mayer indices in similar orbitals.", "spin_orbit_coupling": "Only degenerate radicals' first-order lowering is counted, from their PBE0 orbitals, or for a free atom from the DFT code's built-in PBE atom."}, "check_against_measurements": "This kind of step is unchecked, as the check had no such case. On 16 measured enthalpies of reductive elimination (of H2, CH4, SiH4 or a halogen, mostly from groups 13 and 14), ωB97M-V is off by a mean of 11 kJ/mol (3.7%), and passes the marks that were set beforehand.", "check_of_the_search": "Of 139 random reactions that were searched again, with 2.5 times the effort and other random starts, 0 of 263 species and 2 of 32 saddles came out over 4 kJ/mol lower. The largest fall in a barrier was 41 kJ/mol (13%). The reaction enthalpies moved by a mean of 0.1 kJ/mol (0.04%). That leaves out 1 whose repeat hadn't ended.", "products_less_reactants": {"enthalpy_at_298_K_kJ_per_mol": {"ωB97M-V": 202.9, "PBE0-D3(BJ)": 213.2, "r²SCAN-D4": 211.2, "ωB97M(2)": 202.6, "CCSD(T)": 200.0}, "agreement": "The 5 values agree on its sign. They span 13 kJ/mol, or 7% of ωB97M-V's.", "its_parts_kJ_per_mol": {"ωB97M-V electronic energy": 222.5, "spin–orbit shift": 0.0, "PBE0-D3(BJ) zero-point energy": -22.2, "heating to 298 K": 2.7}, "PBE0-D3(BJ)_entropy_at_298_K_J_per_mol_K": 154, "ωB97M-V_Gibbs_energy_at_1_bar_kJ_per_mol": {"298 K": 157, "500 K": 125, "700 K": 94}, "D3(BJ)_dispersion's_part_of_PBE0's_value_kJ_per_mol": 7.4}, "barrier": {"path": "One step, in the reactant's spin, in which a hydrogen moves from the ligand's β carbon to the centre, through a four-membered ring. No other mechanism was searched, and one may be faster.", "search": "It's the lowest found in 16 tries with the learned potential OrbMol-v2, refined in PBE0-D3(BJ). It was followed downhill to both sides in PBE0-D3(BJ) too.", "check_against_measurements": "This reaction counts as unchecked, as the check had too few cases like it. A check on 9 measured activation energies (of β-hydride elimination from alkyls of B, Al and Ga, and of the decay of SiH4, Si2H6 and GeH4) missed its marks, as only 5 gave a saddle in PBE0. With ωB97M-V added for such saddles, 9 of the same cases give one, and ωB97M-V is off by a mean of 10 kJ/mol (6.3%), and most on Si2H6, whose saddle lies under its products. Its changes between like molecules are 83% off, and too few are clear for a verdict.", "notes": ["In enthalpy the saddle lies below the separate products, so parting those takes more than this barrier."], "from_the_separate_reactants_to_the_saddle_without_tunnelling": {"enthalpy_at_298_K_kJ_per_mol": {"ωB97M-V": 165.4, "PBE0-D3(BJ)": 161.6, "r²SCAN-D4": 151.1, "ωB97M(2)": 168.4, "CCSD(T)": 167.4}, "agreement": "The 5 values agree on its sign. They span 17 kJ/mol, or 10% of ωB97M-V's.", "its_parts_kJ_per_mol": {"ωB97M-V electronic energy": 180.5, "spin–orbit shift": 0.0, "PBE0-D3(BJ) zero-point energy": -12.6, "heating to 298 K": -2.5}, "PBE0-D3(BJ)_entropy_at_298_K_J_per_mol_K": -18, "ωB97M-V_Gibbs_energy_at_1_bar_kJ_per_mol": {"298 K": 171, "500 K": 173, "700 K": 175}, "D3(BJ)_dispersion's_part_of_PBE0's_value_kJ_per_mol": -1.8}, "saddle_in_PBE0-D3(BJ)": {"imaginary_wavenumber_cm⁻¹": 288, "breaking": [{"bond": "C–H", "length_Å": 2.028, "order": 0.15}, {"bond": "Al–N", "length_Å": 2.043, "order": 0.4}], "forming": [{"bond": "Al–H", "length_Å": 1.674, "order": 0.64}], "moving_hydrogen's_intrinsic_charge_e": -0.25, "centre's_intrinsic_charge_e": 0.99, "atoms_Å": "Al 0.000 0.000 0.000; C 0.724 -1.113 -1.437; H 0.999 -2.105 -1.067; H 1.620 -0.674 -1.885; H -0.002 -1.253 -2.243; C -1.405 -0.511 1.277; H -1.605 0.270 2.016; H -2.344 -0.701 0.752; H -1.141 -1.425 1.816; C 1.522 1.684 0.666; N 1.489 0.543 1.289; H 1.985 1.727 -0.315; H 1.290 2.641 1.132; H -0.181 1.606 -0.433; H 1.118 0.633 2.230"}}, "rates": {"method": "Transition-state theory for this one path, with no tunnelling or recrossing. It's capped where the step or its reverse would outrun the collisions of hard spheres 5 Å across. It's the forward rate alone, in the high-pressure limit, so a small molecule at a reactor's pressure can be far slower, and a surface far faster. The rates aren't checked against measurements, and an error of 10 kJ/mol changes one 8-fold at 300 °C. The methods share their entropies, whose error can be tenfold too, and isn't in the spread.", "200 °C": {"log10_of_the_rate_per_s": {"ωB97M-V": -6.1, "PBE0-D3(BJ)": -5.7, "r²SCAN-D4": -5.3, "ωB97M(2)": -6.4, "CCSD(T)": -6.3}, "spread_across_methods_in_powers_of_ten": 1.1, "in_ωB97M-V": {"set_by": "the saddle", "ΔH_kJ_per_mol": 165, "log10_of_the_prefactor_of_exp(−ΔH/RT)_per_s": 12.1}}, "300 °C": {"log10_of_the_rate_per_s": {"ωB97M-V": -2.8, "PBE0-D3(BJ)": -2.4, "r²SCAN-D4": -1.5, "ωB97M(2)": -3.1, "CCSD(T)": -3.0}, "spread_across_methods_in_powers_of_ten": 1.6, "in_ωB97M-V": {"set_by": "the saddle", "ΔH_kJ_per_mol": 165, "log10_of_the_prefactor_of_exp(−ΔH/RT)_per_s": 12.2}}, "400 °C": {"log10_of_the_rate_per_s": {"ωB97M-V": -0.4, "PBE0-D3(BJ)": -0.1, "r²SCAN-D4": 0.7, "ωB97M(2)": -0.7, "CCSD(T)": -0.6}, "spread_across_methods_in_powers_of_ten": 1.3, "in_ωB97M-V": {"set_by": "the saddle", "ΔH_kJ_per_mol": 164, "log10_of_the_prefactor_of_exp(−ΔH/RT)_per_s": 12.3}}}, "species": [{"species": "AlMe2(NHMe)", "name": "dimethyl(methylamido)aluminium", "formula": "C3H10AlN", "spin": "singlet", "starts_relaxed": {"by the learned potential": 24, "by DFT, until clearly higher": 1}, "in_PBE0-D3(BJ)": {"bonds_to_the_centre": [{"ligand": "Me", "count": 2, "distances_Å": {"Al–C": 1.955}, "bond_order": 0.82, "relaxed_force_constant_N_per_m": 229, "ligand's_intrinsic_charge_e": -0.39}, {"ligand": "NHMe", "count": 1, "distances_Å": {"Al–N": 1.776}, "bond_order": 0.95, "relaxed_force_constant_N_per_m": 377, "ligand's_intrinsic_charge_e": -0.39}], "angles_degrees": {"C–Al–C": [124], "C–Al–N": [118]}, "centre's_charge_e": {"intrinsic": 1.16, "Bader": 2.33}, "dipole_moment_D": 0.45, "highest_filled_level_eV": -6.54, "orbital_gap_eV": 6.16, "zero_point_energy_kJ_per_mol": 329.1, "entropy_at_298_K_J_per_mol_K": 389, "strongest_harmonic_infrared_bands_[cm⁻¹,km/mol]": [[516, 68], [714, 118], [785, 168], [1155, 102], [3002, 107]], "atoms_Å": "Al 0.000 0.000 0.000; C 0.429 -0.638 -1.798; H -0.159 -1.517 -2.073; H 1.485 -0.909 -1.887; H 0.239 0.132 -2.552; C -1.322 -0.825 1.178; H -1.421 -0.306 2.134; H -2.312 -0.845 0.711; H -1.062 -1.865 1.393; C 1.892 2.202 -0.076; N 0.876 1.424 0.598; H 2.850 2.198 0.459; H 1.598 3.249 -0.215; H 2.079 1.789 -1.069; H 0.681 1.780 1.521"}}, {"species": "AlHMe2", "name": "hydridodimethylaluminium (DMAH)", "formula": "C2H7Al", "spin": "singlet", "starts_relaxed": {"by the learned potential": 16, "by DFT, until clearly higher": 1}, "in_PBE0-D3(BJ)": {"bonds_to_the_centre": [{"ligand": "H", "count": 1, "distances_Å": {"Al–H": 1.593}, "bond_order": 0.9, "relaxed_force_constant_N_per_m": 203, "ligand's_intrinsic_charge_e": -0.25}, {"ligand": "Me", "count": 2, "distances_Å": {"Al–C": 1.953}, "bond_order": 0.84, "relaxed_force_constant_N_per_m": 229, "ligand's_intrinsic_charge_e": -0.39}], "angles_degrees": {"C–Al–C": [121], "C–Al–H": [119, 120]}, "centre's_charge_e": {"intrinsic": 1.03, "Bader": 2.27}, "dipole_moment_D": 0.67, "highest_filled_level_eV": -7.76, "orbital_gap_eV": 6.87, "zero_point_energy_kJ_per_mol": 201.6, "entropy_at_298_K_J_per_mol_K": 316, "strongest_harmonic_infrared_bands_[cm⁻¹,km/mol]": [[710, 130], [740, 80], [776, 264], [1216, 54], [1884, 245]], "atoms_Å": "Al 0.000 0.000 0.000; H -1.112 -0.915 -0.681; C -0.494 1.126 1.518; H -1.527 1.475 1.458; H 0.158 1.996 1.629; H -0.413 0.551 2.447; C 1.837 -0.031 -0.665; H 2.546 -0.225 0.146; H 2.001 -0.779 -1.443; H 2.112 0.944 -1.080"}}, {"species": "HN=CH2", "name": "methanimine", "formula": "CH3N", "smiles": "C=N", "spin": "singlet"}], "run_times": ["search over shapes, conformers and spins, with the learned potential OrbMol-v2, 3 runs (5 to 15 atoms): 14 to 87 s each on 4 vCPUs (AMD EPYC).", "PBE0-D3(BJ) relaxations and vibrations, in the DFT code, 3 runs (5 to 15 atoms): 19 to 100 s each on 4 vCPUs (AMD EPYC).", "single points in four functionals, with PBE0's charges and bond orders, in the DFT code, 4 runs (5 to 15 atoms): 21 to 92 s each on 4 vCPUs (AMD EPYC).", "CCSD(T) in a triple-zeta basis, and MP2 in a quadruple-zeta one, in the DFT code, 2 runs (15 atoms): 39 to 42 s each on 16 vCPUs (AMD EPYC).", "CCSD(T) in a triple-zeta basis, and MP2 in a quadruple-zeta one, in the DFT code (10 atoms): 8 s on 8 vCPUs (AMD EPYC).", "CCSD(T) in a triple-zeta basis, and MP2 in a quadruple-zeta one, in the DFT code (5 atoms): 10 s on 4 vCPUs (AMD EPYC).", "search for the saddle point, with the learned potential OrbMol-v2 (15 atoms): 219 s on 4 vCPUs (Intel Xeon).", "PBE0-D3(BJ) saddle search and vibrations, in the DFT code (15 atoms): 259 s on 4 vCPUs (AMD EPYC)."]}